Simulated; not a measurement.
{"formula": "RhB", "space_group": "Pnma", "property": "optical response and colour of a metal", "method": {"name": "r²SCAN", "program": "dft", "known_error": "In our tests on 21 metals, its reflectance near 633 nm missed the measured one by 4 percentage points in the median, but by 19 to 28 in copper, TiN and AuAl₂, and in an earlier test by 38 in VN."}, "notes": ["The spectrum is that of independent particles, without local fields or spin–orbit coupling. The free electrons' damping isn't calculated, but taken as 0.1 eV. The transitions between bands are smeared by 0.1 eV, and their lifetimes, which would smooth peaks and dips, are left out.", "A reflectance is a flat surface's at normal incidence, and the colour is that of its mirror reflection in daylight. They and ε are means over polarisations. The film is free-standing and has that mean ε, and the sunlight is AM1.5G. The sphere is far smaller than the wavelength, and a value for a range is a mean over photon energy."], "caution": "Some of these results are doubtful; see the notes after them.", "structure": {"cell": {"a": 5.623, "b": 3.329, "c": 4.131}, "sites": [["Rh", "4c", 0.1752, 0.25, 0.1258], ["B", "4c", 0.0259, 0.25, 0.6199]], "relaxed_in": "r²SCAN", "starting_structure": "a calculated one from the Alexandria database"}, "values": {"unscreened_plasma_energy_of_free_electrons_eV": null, "polarisation_of_plasmon_and_onset": "none, as they are those of the mean ε", "lowest_plasmon_eV": null, "interband_onset_eV": null, "reflectance_percent": {"450 nm": 54, "550 nm": 56, "633 nm": 57, "650 nm": 58}, "permittivity_at_633_nm": {"ε1": 9.5, "ε2": 34}, "interband_ε2": {"0.5 eV": 9.0, "0.75 eV": 21, "1 eV": 18, "1.25 eV": 30, "1.5 eV": 38, "2 eV": 33, "3 eV": 21, "5 eV": 10}, "colour_CIELAB": {"L*": 80, "a*": 1, "b*": 2, "C*": 2}, "sunlight_absorbed_by_an_opaque_piece_percent": 43, "daylight_through_a_10_nm_film_percent": 15, "width_of_hyperbolic_range_eV": 0.0, "absorption_of_a_small_sphere_in_water_um2_per_um3": {"400 to 700 nm": 9.7, "700 to 1350 nm": 2.2}, "mean_interband_ε2_from_800_to_2500_nm": 24}, "ground_state": {"method": "r²SCAN", "program": "dft", "energy_above_hull_meV_per_atom": 71, "magnetic_order": "none"}, "notes_on_the_results": {"notes": ["In this method it is a semimetal, whose few free carriers depend on how the Fermi level is smeared. Their plasma energy comes out about 1.3 eV (1.2 along a, 1.2 along b and 1.3 along c), which is too rough to count as a value, and the plasmon gets none either.", "Up to 8 eV, the mean ε₂ of the transitions between bands has local peaks of 38 at 1.6 eV and 11 at 5.8 eV. It is already over 1 at 0.3 eV, the lowest energy that is looked at, so no onset is given.", "At 633 nm, by axis, ε is 14 + 28i along a, 4.1 + 23i along b and 10 + 50i along c. Depending on the polarisation, it reflects 54% along a, 53% along b and 65% along c, a contrast of 12 points.", "Between 0.5 and 5 eV, a small sphere of it in water absorbs with its most prominent peak at 3.84 eV, where its cross-section for each volume is 38 μm² per μm³ and ε is −3.2 + 8.9i for the polarisation that absorbs most. The sphere's plasmon needs ε₁ near −3.5 and a small ε₂.", "From 2.10 eV to 4.01 eV, ε₁ is negative for one polarisation and positive for another, and that is the widest of several such stretches. But to count as hyperbolic it has to be larger in size than ε₂ in both, and no such range is 0.05 eV wide. Within that stretch it comes nearest at 3.83 eV, where ε is −3.4 + 9.0i along a, 4.0 + 11i along b and 0.10 + 7.6i along c.", "The remaining notes are on the crystal's structure and ground state.", "The crystal lies 71 meV per atom above another structure of this formula, one from the Materials Project in space group P6_3/mmc."]}, "run_times": {"this_property": ["r²SCAN single point with independent-particle optics (8 atoms, 768 k-points, 384-point k-mesh for the optics, 89 bands, k·p interpolation between the k-points): 36 s on 4 vCPUs (AMD EPYC)."]}}